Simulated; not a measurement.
{"step": "SiCH3* + H* → CH4* + Si*", "face": "IrSi(011)", "about": "Part of a network of reactions for the thermal atomic layer deposition of IrSi on itself. The slab was cut from the crystal at rev-vdW-DF2's lattice (a = 5.556, b = 3.295, c = 6.265 Å), and is 7.4 Å thick, with its lowest 50% of atoms held and Si outermost. In rev-vdW-DF2 it had the lowest surface energy, by only 1 to 3%, of 38 endings of 9 low-index faces that aren't polar, each in its smallest cell, at chemical potentials midway between those of the film's equilibria with its two neighbouring solids. In rev-vdW-DF2's tests of this slab with Cl, CO and an adatom, a finer k-mesh than the energies' moved an energy of adsorption by up to 0.03 eV (1.6%), and more held layers by 0.07 eV (4.1%), where the percentages are of those energies' mean size.", "method": "Plane-wave PAW DFT in our DFT code. rev-vdW-DF2 made the structures and vibrations, from starts that learned potentials proposed, and r²SCAN+rVV10, optB88-vdW and RPBE are single points on those structures. optB88-vdW is close kin to rev-vdW-DF2, so their agreement shows little, and RPBE has no dispersion, so it binds large fragments too weakly. A star marks what is adsorbed. Each fragment is alone in its cell on a clean face, where a film that grows is crowded and rough. Energies are electronic, with no zero-point energy unless they say so. The slab is Ir48Si48, with its lowest 48 atoms held, in a cell of 1.57 nm² by 25 Å, with a dipole correction. Its k-mesh is 2×2 shifted for structures and 2×2 shifted for energies, which are extrapolated from a Gaussian smearing of 0.2 eV. Each energy had a search for lower electronic states. rev-vdW-DF2's also tested for a magnet, and the other methods have spin only where it found one. Wavenumbers are with the slab held still, so by the reduced mass the stretch of a bond to one of its atoms is too low, by up to about half where that atom is much the lighter. Reactants and products are each at their lowest found, and apart, from runs that aren't among those timed here. Atoms count as bonded within 1.22 times the sum of their covalent radii plus 0.1 Å, and hollows of different stacking aren't told apart.", "search": "The learned potential PET-MAD began 18 scans and 40 guesses with the bonds half made, and refined the lowest, which it also tried at 24 other places. Another learned potential climbed from 32 copies of the lowest tops. DFT tried 2 of the lowest paths, and a lower one may exist. Moves between sites and conformers are taken to be faster than the step. One calculator jumped between all these structures, which is the likely cause of any warning on its trajectory's energy.", "known_errors": ["Against 15 barriers of small molecules on Ru, Rh, Ir and NiAl, derived from measurements (three are those of functionals that match molecular beams, one of them RPBE), the mean absolute error was 0.41 eV (46% of the mean size) in rev-vdW-DF2, 0.50 (55%) in r²SCAN+rVV10, 0.35 (39%) in optB88-vdW and 0.16 (18%) in RPBE. On average rev-vdW-DF2 put the 7 from the gas 0.56 eV (77%) too low, the 5 splittings on the surface 0.29 eV (31%) too low and the 3 recombinations 0.28 eV (22%) too high. In rev-vdW-DF2, 29 differences between them of over 0.2 eV (0.87 on average) were 58% off, and 86% had the right sign. So rev-vdW-DF2 missed our pass mark (0.2 eV and 25%, with differences under 50% off and 85% right in sign). RPBE met it. Trends between faces are barely tested. No measured case had a halogen, a precursor or a large ligand, or was on Mo or a silicide.", "A random 162 steps were searched again on PET-MAD alone, about three times as hard and from another seed. In rev-vdW-DF2 its top was over 0.1 eV lower (about 14% of a typical barrier) in 24, and that much higher in 11. Only 10 of the lower ones were converged saddles that lead to the products, and those were at most 0.5 eV lower.", "As a test of the program alone, VASP made r²SCAN+rVV10 single points on the same structures for 1099 steps of smaller fragments without spin. Its barriers differed from our DFT code's by a mean 0.004 eV (0.6% of their mean size), and by at most 0.03."], "outcome": "The top is a saddle that was converged on DFT's forces, with a negative curvature along its mode. DFT relaxations from its two sides gave the structures before and after it. Those could stop at 0.05 eV/Å, so either may be a shelf and no true minimum.", "top_above_the_reactants_eV": {"rev-vdW-DF2": 1.82, "r²SCAN+rVV10": 2.04, "optB88-vdW": 1.82, "RPBE": 1.95, "range": "0.22 eV, 12% of their mean size (0.22 eV without RPBE)"}, "reaction_energy_eV": {"rev-vdW-DF2": 0.37, "r²SCAN+rVV10": 0.62, "optB88-vdW": 0.26, "RPBE": 0.24, "range": "0.38 eV, 102% of their mean size (0.36 eV without RPBE)", "signs": "agree"}, "rates": {"about": "By transition-state theory, at kT/h over the highest in free energy of the top and the two sides, with no tunnelling, diffusion or count of equivalent paths. Where two fragments meet, a constant is per site, and is to be multiplied by both coverages. The adsorbate's atoms vibrate harmonically on a rigid slab, with imaginary modes and those under 50 cm⁻¹ raised to that, which understates the entropy of what is loosely bound.", "°C": [200, 300, 400], "forward": {"rev-vdW-DF2_zero_point_change_to_the_top_eV": -0.04, "rev-vdW-DF2_prefactor_over_the_top_at_300_°C_per_s": "3.6e+12", "log10_rate_constant_per_s": {"rev-vdW-DF2": [-6.4, -3.1, -0.7], "r²SCAN+rVV10": [-8.7, -5.0, -2.4], "optB88-vdW": [-6.4, -3.0, -0.7], "RPBE": [-7.7, -4.2, -1.7], "range": [2.3, 2.0, 1.7], "range_without_RPBE": [2.3, 2.0, 1.7]}}, "backward": {"rev-vdW-DF2_zero_point_change_to_the_top_eV": -0.09, "rev-vdW-DF2_prefactor_over_the_top_at_300_°C_per_s": "1.3e+10", "log10_rate_constant_per_s": {"rev-vdW-DF2": [-4.3, -1.9, -0.1], "r²SCAN+rVV10": [-4.0, -1.6, 0.1], "optB88-vdW": [-5.5, -2.8, -0.9], "RPBE": [-7.0, -4.1, -2.0], "range": [3.0, 2.5, 2.1], "range_without_RPBE": [1.5, 1.2, 1.0]}}}, "in_rev-vdW-DF2": {"apart": {"SiCH3*": "Si to 3 Ir and 2 Si", "H*": "H to 1 Ir", "CH4*": "no bond to the slab", "Si*": "Si to 3 Ir and 2 Si"}, "along_the_path": {"before": {"eV_against_the_top_on_the_structures_mesh": -0.98, "parting_C1–Si5_Å": 1.89, "forming_C1–H6_Å": 2.56, "bonded": "Si to 2 Ir and 1 Si; H to 1 Ir"}, "top": {"eV_against_the_top_on_the_structures_mesh": 0.0, "parting_C1–Si5_Å": 2.17, "forming_C1–H6_Å": 1.42, "bonded": "Si to 2 Ir and 1 Si"}, "after": {"eV_against_the_top_on_the_structures_mesh": -1.46, "parting_C1–Si5_Å": 4.61, "forming_C1–H6_Å": 1.1, "bonded": "Si to 3 Ir and 2 Si"}}, "at_the_top": {"bonds_to_the_slab_Å": {"Si5–Ir(s)": [2.42, 2.53], "Si5–Si(s)": [2.45]}, "own_bonds_Å": {"C1–H2": 1.1, "C1–H3": 1.1, "C1–H4": 1.1, "C1–Si5": 2.17, "Si5–H6": 1.74}, "bader_charge_e": 0.53, "bader_charges_e": {"C1": -0.42, "H2": 0.05, "H3": 0.05, "H4": 0.04, "Si5": 0.81, "H6": 0.0}, "work_function_eV": {"clean": 4.95, "with_it": 4.6}, "d_band_centre_of_the_bonded_atoms_when_clean_eV": -2.11, "largest_move_of_a_slab_atom_Å": 0.24, "wavenumbers_cm-1": "1127i 98 126 145 210 256 294 480 556 845 1003 1159 1381 1389 1549 2913 2984 3040", "structure_Å": "C1 0.00 0.00 2.51; H2 -0.80 0.14 3.25; H3 0.40 1.00 2.28; H4 0.79 -0.64 2.92; Si5 -1.30 -1.19 1.24; H6 0.14 -0.23 1.12; Ir(s) 0.13 -0.78 -0.80; Ir(s) -2.47 0.18 -0.38; Si(s) -0.16 -3.07 0.17"}}, "run_times": ["a search for a fragment's poses with the learned potential PET-MAD (101 atoms): 273 s on 16 vCPUs (Intel Xeon).", "a search for a step's saddles with the learned potential PET-MAD (102 atoms): 1,626 s on 16 vCPUs (Intel Xeon).", "rev-vdW-DF2 search for a saddle and its ends in our DFT code, with the learned potential PET-MAD choosing the steps (102 atoms): 879 s on 16 vCPUs (AMD EPYC).", "rev-vdW-DF2 relaxation of a slab in our DFT code (96 atoms): 55 s on 16 vCPUs (AMD EPYC).", "rev-vdW-DF2 single point on a slab in our DFT code, with a search for lower electronic states, 3 runs (96 to 102 atoms): 29 to 266 s each on 16 vCPUs (AMD EPYC).", "r²SCAN+rVV10 single point on a slab in our DFT code, with a search for lower electronic states, 2 runs (96 to 102 atoms): 116 to 181 s each on 16 vCPUs (AMD EPYC).", "optB88-vdW single point on a slab in our DFT code, with a search for lower electronic states, 2 runs (96 to 102 atoms): 31 to 105 s each on 16 vCPUs (AMD EPYC).", "RPBE single point on a slab in our DFT code, with a search for lower electronic states, 2 runs (96 to 102 atoms): 21 to 86 s each on 16 vCPUs (AMD EPYC, Intel Xeon).", "searches for saddles and their ends with a learned potential, and not DFT (102 atoms): 20 s on one shared H100.", "rev-vdW-DF2 force constants of an adsorbate by finite differences in our DFT code (102 atoms): 681 s on 16 vCPUs (AMD EPYC)."]}